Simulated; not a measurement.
{"formula": "Sr2Cr3As2O2", "space_group": "I4/mmm", "property": "surface energy and work function", "of": {"face": "(1 1 8)", "termination": "half a plane of Cr, with Sr at 0.53 Å beneath it as cut"}, "method": {"name": "r²SCAN on a slab", "program": "dft", "known_error": "In our r²SCAN tests on four faces of Fe and Ni, work functions were 0.25 to 1.0 eV too low, and Fe's mean surface energy matched measurement; other magnets' are untested."}, "notes": ["The slab was started in the crystal's magnetic order, and no other was tried at the face.", "The surface stress is rough: in our test on one face of a metal, it went from 0.8 to 1.9 N/m with the mesh and the thickness.", "The moments are sizes, for each element's outermost atoms, however deep those lie. Each is within a sphere whose radius is about 0.4 of its atom's shortest bond, so a change in that bond at the face changes the value by that alone.", "The cut leaves half of one plane on each side, and a face that ends in a whole plane can have very different values.", "The slab is bare and stoichiometric. A learned potential (PET-OMat) chose its cut and starting positions, from which r²SCAN relaxed it. A reconstruction may have been missed, and no other thickness was tried.", "The remaining notes are on the crystal's structure and ground state.", "r²SCAN can give a metal moments that are too large, or that the real one lacks, and can choose the wrong order.", "r²SCAN's large moments on Cr made several metals' volumes over 5% too large in our tests."], "values": {"surface_energy_J_per_m2": 1.15, "work_function_eV": 3.21, "tensile_surface_stress_averaged_over_directions_N_per_m": 0.0, "outer_atoms_move_out_from_slab_middle_A": {"Cr": -0.53}, "moment_within_spheres_of_topmost_atoms_μB": {"Cr": 2.89}, "their_moment_within_spheres_in_the_crystal_μB": {"Cr": 2.76}}, "structure": {"cell": {"a": 4.043, "c": 18.728}, "sites": [["Sr", "4e", 0, 0, 0.4118], ["Cr", "2a", 0, 0, 0], ["Cr", "4d", 0, 0.5, 0.25], ["As", "4e", 0, 0, 0.1678], ["O", "4c", 0, 0.5, 0]], "relaxed_in": "r²SCAN", "starting_structure": "a calculated one from the Open Quantum Materials Database", "slab": {"atoms": 108, "thickness_A": 10.9, "surface_cell": {"a": 5.72, "b": 29.56, "gamma": 90.1}}}, "ground_state": {"method": "r²SCAN", "program": "dft", "energy_above_hull_meV_per_atom": 0, "magnetic_order": "antiferromagnetic"}, "notes_on_the_results": {"notes": ["The cut breaks 9.5 Sr–As (3.22 Å), 4.7 Cr–As (2.54 Å), 4.7 Sr–O (2.61 Å), 2.4 Cr–Cr (2.86 Å) and 2.4 Cr–O (2.02 Å) bonds per nm², besides 3.5 Cr–As (3.14 Å) contacts, for the two new faces together."]}, "run_times": {"this_property": ["The learned potential PET-OMat, first guess at the structure, which DFT may not use (18 atoms): 11 s on 4 vCPUs (AMD EPYC).", "The learned potential PET-OMat, screening and relaxations of candidate slabs, 5 runs: from 9 s (at most 96 atoms) to 2.0 min (at most 96 atoms, 12 faces) on 16 vCPUs, summing to 6.2 min.", "r²SCAN relaxation in a fixed cell, 2 runs (14 k-points, spin-polarised, cell with vacuum): 13 min (90 atoms, 9 steps) and 15 min (108 atoms, 10 steps) on 32 vCPUs (AMD EPYC).", "r²SCAN relaxation in a fixed cell, 2 runs (90 atoms, 14 k-points, spin-polarised, cell with vacuum, 8 steps): 12 to 15 min each on 16 vCPUs (AMD EPYC).", "r²SCAN single point, 7 runs (spin-polarised): from 77 s (18 atoms, 720 k-points) to 15 min (108 atoms, 20 k-points, cell with vacuum) on 16 vCPUs (AMD EPYC), summing to 66 min.", "Together these used 41 vCPU-hours.", "These runs were for 4 cuts of its faces together."]}}